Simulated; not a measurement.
{"formula": "C12H12EuNaO12", "space_group": "C222_1", "property": "band gap and magnetic moments under pressure", "method": {"name": "r²SCAN+rVV10, from cells of slightly less and more volume with the shape and atoms relaxed, at 0 K", "program": "dft", "known_error": "In our tests of r²SCAN on nine mostly stiff crystals without moments, the gap's dE/d ln V was on average 1.0 eV from the measured one and its dE/dP 7 meV per GPa, though a soft crystal's error per GPa can be many times that, and those tests say nothing of a magnet's slopes."}, "notes": ["Its molecules, chains or layers are only weakly bound to one another, so the modulus, and any slope per GPa, is rough.", "The remaining notes are on the crystal's structure and ground state.", "r²SCAN puts Eu's filled 4f levels too high, which narrows the gap of a compound of divalent Eu or closes it, and its volume can be 5% too small. It also binds trivalent Eu too weakly, by about 0.6 eV for each Eu atom beyond its usual error, in our test against measurement.", "Beside the open 4f shell of trivalent Ce, Eu or Yb, the gap in r²SCAN+rVV10 usually opens at the 4f levels, and was 4 to 8 times too narrow in our tests on five oxides.", "r²SCAN+rVV10 can choose the wrong magnetic order, or give one to a crystal that really has none."], "caution": "Some of these results are doubtful; see the notes after them.", "values": {"gap_slope_with_pressure_meV_per_GPa": 28.3, "gap_slope_with_log_volume_eV": -0.93, "least_direct_gap_slope_with_log_volume_eV": -0.93, "log_moment_slope_with_log_volume": 0.11, "hydrostatic_bulk_modulus_GPa": 32.8}, "structure": {"cell": {"a": 6.805, "b": 30.416, "c": 7.496}, "sites": [["Na", "4b", 0, 0.1404, 0.25], ["Eu", "4b", 0, 0.6944, 0.25], ["H", "8c", 0.1203, 0.1045, 0.5978], ["H", "8c", 0.1124, 0.3478, 0.3769], ["H", "8c", 0.107, 0.1002, 0.9134], ["H", "8c", 0.2227, 0.2886, 0.23], ["H", "8c", 0.1865, 0.0494, 0.2256], ["H", "8c", 0.1866, 0.0324, 0.7763], ["C", "4b", 0, 0.4136, 0.25], ["C", "4b", 0, 0.4627, 0.25], ["C", "4b", 0, 0.554, 0.25], ["C", "4b", 0, 0.6027, 0.25], ["C", "8c", 0.0909, 0.2847, 0.3118], ["C", "8c", 0.1044, 0.2417, 0.4141], ["C", "8c", 0.1769, 0.4857, 0.2642], ["C", "8c", 0.1774, 0.4688, 0.7366], ["O", "8c", 0.012, 0.1012, 0.5151], ["O", "8c", 0.0396, 0.241, 0.5699], ["O", "8c", 0.0774, 0.3194, 0.4376], ["O", "8c", 0.1598, 0.3935, 0.281], ["O", "8c", 0.1611, 0.3764, 0.739], ["O", "8c", 0.1776, 0.2089, 0.3347]], "relaxed_in": "r²SCAN+rVV10", "starting_structure": "a measured one from the Crystallography Open Database"}, "ground_state": {"method": "r²SCAN+rVV10", "program": "dft", "energy_above_hull_meV_per_atom": 141, "band_gap_eV": 0.38, "magnetic_order": "ferromagnetic", "kind_of_order_is_decided_in_this_method": false}, "notes_on_the_results": {"notes": ["With 1% less and more volume (steps of 0.01 in ln V), and the shape and atoms relaxed, in the same magnetic order, the pressure changes by +0.34 and −0.32 GPa, which is a bulk modulus of 32.8 GPa. Each 1% of volume changes a by 0.45%, b by 0.12% and c by 0.43%.", "The r²SCAN+rVV10 gap changes by +9 meV when squeezed and by −10 meV when stretched, so dE/d ln V is −0.93 eV and dE/dP is 28.3 meV per GPa.", "The gap stays direct, so the least direct gap has nearly the same slope.", "The integral of the spin density's size, which is 0.17 μB per atom, changes by −0.11% when squeezed and by +0.11% when stretched, so d ln m/d ln V is 0.11. The net moment doesn't change.", "Its elastic constants didn't settle whether the structure is mechanically stable, and these results are for it with its symmetry kept.", "A slope of under 1 eV in the volume is within the method's error, so even its sign is unsure.", "The remaining notes are on the crystal's structure and ground state.", "Its Eu has a moment of about 6 μB, which marks it as trivalent, or nearly so. The real trivalent ion has no moment in its ground state, since its orbital moment, which is left out here, cancels its spin. r²SCAN+rVV10 also puts its one empty majority-spin 4f level at or just above the Fermi level, which closes any real gap or makes it far too narrow.", "The magnetic order is undecided, since the lowest states are too close to rank with confidence."]}, "run_times": {"this_property": ["r²SCAN+rVV10 relaxation in a fixed cell, 6 runs (76 atoms, 48 k-points, spin-polarised): from 62 s (1 step) to 7.9 min (9 steps) on 16 vCPUs, summing to 22 min.", "r²SCAN+rVV10 single point with band energies, 3 runs (76 atoms, 48 k-points, bands at 24 k-points, spin-polarised): 78 to 91 s each on 16 vCPUs (AMD EPYC), summing to 4.2 min.", "Together these used 6.9 vCPU-hours."]}}